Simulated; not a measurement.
{"formula": "Fe5B6", "space_group": "Cmmm", "property": "surface energy and work function", "of": {"face": "(0 1 0)", "terminations": ["Fe, with B at 0.58 Å and B at 1.60 Å beneath it as cut", "Fe, with B at 0.56 Å and B at 1.53 Å beneath it as cut"]}, "method": {"name": "r²SCAN on a slab", "program": "dft", "known_error": "In our r²SCAN tests on four faces of Fe and Ni, work functions were 0.25 to 1.0 eV too low, and Fe's mean surface energy matched measurement; other magnets' are untested."}, "notes": ["The slab was started in the crystal's magnetic order, and no other was tried at the face.", "The surface stress is rough: in our test on one face of a metal, it went from 0.8 to 1.9 N/m with the mesh and the thickness.", "The moments are sizes, for each element's outermost atoms, however deep those lie. Each is within a sphere whose radius is about 0.4 of its atom's shortest bond, so a change in that bond at the face changes the value by that alone.", "The slab's two sides differ, so its energy and stress are their means, and any pair of numbers is in the order of the terminations.", "The slab is bare and stoichiometric. A learned potential (PET-OMat) chose its cut and starting positions, from which r²SCAN relaxed it, with its middle held. A reconstruction may have been missed, and no other thickness was tried.", "The remaining notes are on the crystal's structure and ground state.", "r²SCAN puts the magnetic metals Cr, Fe and Co too low in energy beside many of their compounds, so one that has been made can seem unstable, most of all where that element is among its competing phases.", "r²SCAN can give a metal moments that are too large, or that the real one lacks, and can choose the wrong order."], "values": {"mean_surface_energy_J_per_m2": 2.3, "work_function_eV": [4.46, 4.18], "mean_tensile_surface_stress_averaged_over_directions_N_per_m": 1.9, "outer_atoms_move_out_from_slab_middle_A": [{"Fe": -0.11}, {"Fe": -0.1}], "moment_within_spheres_of_topmost_atoms_μB": [{"Fe": 1.78}, {"Fe": 1.9}], "their_moment_within_spheres_in_the_crystal_μB": [{"Fe": 1.81}, {"Fe": 1.9}]}, "structure": {"cell": {"a": 2.931, "b": 20.336, "c": 2.904}, "sites": [["Fe", "2a", 0, 0, 0], ["Fe", "4i", 0, 0.3828, 0], ["Fe", "4j", 0, 0.1964, 0.5], ["B", "4i", 0, 0.275, 0], ["B", "4j", 0, 0.0898, 0.5], ["B", "4j", 0, 0.4579, 0.5]], "relaxed_in": "r²SCAN", "starting_structure": "a calculated one from the Alexandria database", "slab": {"atoms": 22, "thickness_A": 20.3, "surface_cell": {"a": 2.9, "b": 2.93, "gamma": 90.0}}}, "ground_state": {"method": "r²SCAN", "program": "dft", "energy_above_hull_meV_per_atom": 54, "magnetic_order": "ferromagnetic"}, "notes_on_the_results": {"notes": ["The cut breaks 47.0 Fe–Fe (2.62 Å) and 23.5 Fe–B (2.17 to 2.19 Å) bonds per nm², for the two new faces together.", "Another cut of this face gives 2.19 J/m²."]}, "run_times": {"this_property": ["The learned potential PET-OMat, first guess at the structure, which DFT may not use (11 atoms): 16 s on 4 vCPUs (AMD EPYC).", "The learned potential PET-OMat, screening and relaxations of candidate slabs, 4 runs: from 49 s (at most 157 atoms, 1 face) to 3.2 min (at most 96 atoms, 14 faces) on 16 vCPUs, summing to 6.2 min.", "r²SCAN relaxation in a fixed cell (66 atoms, 36 k-points, spin-polarised, cell with vacuum, 6 steps): 3.0 min on 16 vCPUs (Intel Xeon).", "r²SCAN single point (66 atoms, 84 k-points, spin-polarised, cell with vacuum): 8 s on one H100 GPU.", "r²SCAN single point (11 atoms, 2,772 k-points, spin-polarised): 58 s on 16 vCPUs (AMD EPYC).", "r²SCAN relaxation in a fixed cell, 4 runs (spin-polarised, cell with vacuum): from 84 s (44 atoms, 91 k-points, 7 steps) to 5.1 min (88 atoms, 28 k-points, 6 steps) on 16 vCPUs (AMD EPYC), summing to 9.7 min.", "r²SCAN single point, 8 runs (spin-polarised): from 35 s (11 atoms, 2,622 k-points) to 4.8 min (88 atoms, 60 k-points, cell with vacuum) on 16 vCPUs (AMD EPYC), summing to 14 min.", "Together these used 9.0 vCPU-hours and 8 s of an H100.", "These runs were for 5 cuts of its faces together."]}}